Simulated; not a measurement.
{"formula": "Ca2Mg(CO3)3", "space_group": "P31c", "property": "quasiparticle band gap", "method": {"name": "G₀W₀ from r²SCAN, without phonons or spin–orbit coupling", "program": "dft", "known_error": "In our tests on 11 crystals to which it gave over 7 eV, G₀W₀ from r²SCAN missed the measured band gap by 0.45 eV on average and by up to 0.9, and was too wide in all five oxides and too narrow in three of four fluorides."}, "notes": ["Excitons absorb light below this gap: by some tens of meV in a covalent semiconductor, by up to several tenths of an eV in an oxide, and by 1 to 4 eV where molecular ions or separate groups, such as NO₂⁻ or VO₄³⁻, hold them.", "The DFT code gives the quasiparticle levels, and our own scripts extrapolate them in plane waves and k-points and interpolate them onto a denser mesh of k-points."], "structure": {"cell": {"a": 4.843, "c": 16.598}, "sites": [["Ca", "2a", 0, 0, 0], ["Ca", "2b", "1/3", "2/3", 0.1816], ["Mg", "2b", "1/3", "2/3", 0.8394], ["C", "2a", 0, 0, 0.2667], ["C", "2b", "1/3", "2/3", 0.4115], ["C", "2b", "1/3", "2/3", 0.5936], ["O", "6c", 0.0389, 0.2827, 0.7657], ["O", "6c", 0.0516, 0.6305, 0.4129], ["O", "6c", 0.0725, 0.6752, 0.5933]], "relaxed_in": "r²SCAN", "starting_structure": "a calculated one from the Materials Project"}, "values": {"band_gap_eV": 8.55, "gap_type": "indirect", "valence_top_at": "H", "conduction_bottom_at": "Γ", "least_direct_gap_eV": 9.06, "least_direct_gap_at": "Γ", "numerical_error_eV": 0.11, "quasiparticle_weight_at_valence_top": 0.8, "quasiparticle_weight_at_conduction_bottom": 0.85, "gap_between_the_same_states_in_r²SCAN_eV": 5.36, "gap_between_the_same_states_with_bare_exchange_eV": 16.3}, "ground_state": {"method": "r²SCAN", "program": "dft", "energy_above_hull_meV_per_atom": 12, "band_gap_eV": 5.36, "magnetic_order": "none"}, "notes_on_the_results": {"notes": ["On 16 k-points, with the screening and the empty bands cut off at 100 eV, G₀W₀'s gap is an unconverged 8.13 eV. Extrapolating the mesh, from 9 and 16 points, changes that by 0.00 eV. Extrapolating the basis, by runs with harder PAW files and cutoffs of up to 260 eV on a coarser mesh, and by a remainder that is fitted to higher cutoffs in small cells, changes it by +0.42 eV. An edge lies between the mesh's points, where the correction is interpolated. The numerical error is about ±0.11 eV, mostly from the basis.", "Leaving out phonons usually makes so wide a gap wider than the real one, but G₀W₀ itself can fall short here, and the two errors then partly cancel: against measured gaps with the phonons' narrowing removed, G₀W₀ from r²SCAN was 0.3 eV too narrow in MgO and 0.9 in LiF."]}, "run_times": {"this_property": ["G₀W₀@r²SCAN quasiparticle energies with their ground state, 3 runs (30 atoms): from 29 s (4 k-points, 862 bands, 100 eV screening cutoff) to 73 s (9 k-points, 862 bands, 100 eV screening cutoff) on 4 vCPUs (Intel Xeon), summing to 2.5 min.", "G₀W₀@r²SCAN quasiparticle energies with their ground state, 2 runs (30 atoms): 28 s (16 k-points, 862 bands, 100 eV screening cutoff) and 29 s (4 k-points, 1,719 bands, 165 eV screening cutoff) on 16 vCPUs (Intel Xeon).", "G₀W₀@r²SCAN quasiparticle energies with their ground state (30 atoms, 4 k-points, 3,305 bands, 260 eV screening cutoff): 73 s on 60 vCPUs (Intel Xeon).", "r²SCAN single point with band energies (30 atoms, 48 k-points, bands at 4 k-points): 27 s on 4 vCPUs (Intel Xeon).", "Together these used 1.7 vCPU-hours."]}}